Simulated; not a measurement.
{"formula": "NaH2PO4·H2O", "space_group": "Pna2_1", "property": "orbital make-up of the electronic states", "method": {"name": "r²SCAN, with Löwdin's projections of the states", "program": "our DFT code", "known_error": "In our tests on 61 crystals, our DFT code and VASP agreed within 0.05 eV on a centre and 1 point on a share nine times in ten, but another choice of orbitals often changes a share by 10 to 60% of itself, and typically moves a centre by 0.1 eV, or by 0.3 for an early metal's d and 0.7 for a metal's p."}, "notes": ["Our DFT code projects the states on free atoms' orbitals, made orthogonal by Löwdin's method, and our own script averages over energy, so counts and shares are approximate.", "A shell's centre is the mean energy of the middle 80% of its filled states, over all its element's atoms, and its marks are the means around their 10% and 90% points. Its count includes its share of the bonds, so a formally empty shell has one too.", "What a shell has below the lowest energy that is counted, as in the 2s bands of N, O and F, is left out, so its count can be short.", "Energies are from the valence-band top, and states are counted down to −12 eV. A shell may have gaps between its marks, so its centre is a mean and needn't be a level. Weight in a distant band can pull a mark far out, and the centre too.", "The shares of the highest filled and the lowest empty state are means over any states that are degenerate with them. Those within 0.3 eV can differ, since a flatter band nearby can outweigh that state.", "The remaining notes are on the crystal's structure and ground state.", "The gap in r²SCAN is typically 20 to 30% too narrow, by our tests."], "caution": "Some of these results are doubtful; see the notes after them.", "values": {"filled_shells": {"H 1s": {"electrons_per_atom": 0.4, "centre_eV": -6.54, "lower_mark_eV": -9.0, "upper_mark_eV": -3.4}, "P 3p": {"electrons_per_atom": 1.1, "centre_eV": -4.89, "lower_mark_eV": -7.8, "upper_mark_eV": -2.1}, "O 2p": {"electrons_per_atom": 5.0, "centre_eV": -2.69, "lower_mark_eV": -6.9, "upper_mark_eV": -0.4}}, "shares_within_0.3_eV_of_the_valence_band_top_percent": {"O 2p": 98, "the rest": 1}, "shares_within_0.3_eV_of_the_conduction_band_bottom_percent": {"H 1s": 19, "O 2p": 3, "the rest": 78}, "shares_of_the_highest_filled_state_percent": {"O 2p": 99, "the rest": 1}, "shares_of_the_lowest_empty_state_percent": {"H 1s": 18, "O 2p": 1, "the rest": 80}}, "structure": {"cell": {"a": 7.567, "b": 7.823, "c": 7.344}, "sites": [["Na", "4a", 0.0015, 0.0154, 0], ["H", "4a", 0.0521, 0.3913, 0.0197], ["H", "4a", 0.1929, 0.7323, 0.7712], ["H", "4a", 0.2128, 0.6607, 0.1347], ["H", "4a", 0.2226, 0.4086, 0.2571], ["P", "4a", 0.1251, 0.3765, 0.7354], ["O", "4a", 0.0425, 0.5462, 0.1546], ["O", "4a", 0.076, 0.2984, 0.9281], ["O", "4a", 0.1657, 0.2119, 0.6195], ["O", "4a", 0.163, 0.8534, 0.7687], ["O", "4a", 0.2202, 0.9953, 0.2471]], "relaxed_in": "r²SCAN", "starting_structure": "a calculated one from the Materials Project"}, "ground_state": {"method": "r²SCAN", "program": "our DFT code", "energy_above_hull_meV_per_atom": 1, "magnetic_order": "none"}, "notes_on_the_results": {"notes": ["The rest of the states lies in shells that aren't named, such as most elements' outer s, or in no orbital, as between the atoms. At the conduction-band bottom it is so large that the named shells are a poor description. Most metals' empty p shells aren't projected on, so their neighbours' counts and shares take in part of that weight.", "The remaining notes are on the crystal's structure and ground state.", "Learned potentials relaxed some other structures of this formula and put them higher, and DFT didn't calculate them, so one may still be lower."]}, "run_times": {"this_property": ["Our DFT code, r²SCAN single point with density of states (44 atoms, 4×4×4 k-mesh, 448-point k-mesh for the density of states): 93 s on 16 vCPUs (AMD EPYC)."]}}